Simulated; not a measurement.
{"formula": "RhSi", "space_group": "P2_1/c", "property": "Bader charges", "method": {"name": "r²SCAN, with Bader's analysis of the density", "program": "our DFT code", "known_error": "In our tests on over 100 crystals, our DFT code's and VASP's mean charges of an element differed by 0.01 e in the median, and by about 0.3 e at most, in perchlorates, where our DFT code's match a calculation with all the electrons."}, "notes": ["A Bader charge is not an oxidation state: in a salt it's usually smaller, and in an alloy it also counts how the atoms share the space.", "Our own script averages the atoms' charges, and gives any maximum of the density on a bond between two like atoms of a non-metal or metalloid to those atoms.", "Electrons between the atoms, as in an electride, count as an atom's unless the density has a maximum there.", "The remaining notes are on the crystal's structure and ground state.", "A real form can lie above another if it is made at high pressure or temperature. DFT can also misrank two forms, as r²SCAN puts rutile above anatase, and hcp Co above bcc."], "caution": "The crystal's structure or ground state is in some doubt; see the notes after the results.", "structure": {"cell": {"a": 4.563, "b": 4.567, "c": 5.584, "beta": 114.92}, "sites": [["Rh", "4e", 0.2, 0.1432, 0.3802], ["Si", "4e", 0.2851, 0.646, 0.5555]], "relaxed_in": "r²SCAN", "starting_structure": "a measured one from the Crystallography Open Database"}, "values": {"mean_charges_e": {"Rh": -0.87, "Si": 0.87}, "mean_basin_volumes_Å3": {"Rh": 16.1, "Si": 10.3}}, "ground_state": {"method": "r²SCAN", "program": "our DFT code", "energy_above_hull_meV_per_atom": 24, "magnetic_order": "none"}, "notes_on_the_results": {"notes": ["The remaining notes are on the crystal's structure and ground state.", "The crystal lies 24 meV per atom above another structure of this formula, one from the Materials Project in space group Pnma."]}, "run_times": {"this_property": ["Our DFT code, r²SCAN single point with Bader charges (8 atoms, 864 k-points): 19 s on 16 vCPUs (AMD EPYC)."]}}